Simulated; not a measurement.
{"formula": "Sc3AlO6", "space_group": "R-3", "property": "refractive index and optical absorption", "method": {"name": "r²SCAN by independent particles, moved to HSE06's gap, without excitons, local fields, phonons or spin–orbit coupling", "program": "dft", "known_error": "In our tests on 54 crystals with direct gaps over 1.2 eV, it missed the refractive index measured below the gap by 3% on average, while Abbe numbers were about a quarter too high, and absorption near the edge was often only half the measured."}, "notes": ["The onsets share the error of HSE06's gap. In our tests on 19 crystals other than halides to which it gave over 6 eV, HSE06 missed the measured gap, mostly an edge of absorption, by 0.65 eV on average, and was usually too narrow.", "The remaining notes are on the crystal's structure and ground state.", "The gap in r²SCAN is typically 20 to 30% too narrow, by our tests."], "structure": {"cell": {"a": 8.681, "c": 10.099}, "sites": [["Sc", "18f", 0.0422, 0.268, 0.205], ["Al", "3a", 0, 0, 0], ["Al", "3b", 0, 0, 0.5], ["O", "18f", 0.0269, 0.1845, 0.8843], ["O", "18f", 0.0263, 0.202, 0.4011]], "relaxed_in": "r²SCAN", "starting_structure": "a calculated one from the Alexandria database"}, "values": {"refractive_index_at_long_wavelengths": 1.92, "electronic_permittivity": 3.71, "refractive_index_at_589_nm": 1.95, "refractive_index_at_589_nm_by_polarisation": {"across c": 1.96, "along c": 1.95}, "birefringence_at_long_wavelengths": 0.006, "birefringence_at_589_nm": 0.006, "abbe_number": 46, "onset_of_direct_absorption_at_1_per_μm_eV": 6.42, "onset_above_band_gap_eV": 0.14, "onset_of_direct_absorption_at_10_per_μm_eV": 6.58, "direct_absorption_at_589_nm_per_μm": 0, "efficiency_of_an_ideal_solar_cell_0.5_μm_thick_by_direct_absorption_percent": 0.0}, "ground_state": {"method": "r²SCAN", "program": "dft", "energy_above_hull_meV_per_atom": 0, "magnetic_order": "none"}, "notes_on_the_results": {"notes": ["Every transition is moved up by 1.30 eV, which makes the least direct gap 6.34 eV, as in HSE06. The band gap in HSE06 is 6.29 eV, and without phonons nothing is absorbed between the two.", "The transition across r²SCAN's least direct gap, at Γ, is forbidden or nearly so: its Kane energy 2|p|²/m is under 0.01 eV. The first transition at that point whose mean Kane energy is 1 eV or more lies 1.00 eV higher.", "The polarisations' onsets lie close together: their spread, from where one reaches 1 per μm to where all do, is 0.02 eV.", "Up to 13 eV, the mean ε₂, smoothed, has a peak of 8.2 at 9.9 eV."]}, "run_times": {"this_property": ["HSE06 single point with band energies (20 atoms, 3×3×3 k-mesh, bands at 2 k-points): 38 s on 16 vCPUs (Intel Xeon).", "r²SCAN single point with independent-particle optics, 2 runs (20 atoms, 81 k-points): 10 s (1 k-point for the optics, 65 empty bands) and 2.8 min (82 empty bands) on 4 vCPUs (AMD EPYC).", "Together these used 22 vCPU-minutes."]}}